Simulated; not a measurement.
{"defect": "a vacancy of N", "passivant": "2 H", "place": "3.7 Å into the amorphous Si₃N₄ from interface 1, Si(001) under Si₃N₄", "stack": "Si₃N₄ on Si(001)", "series": ["the passivants of one N vacancy (at N206, a vacancy of N) in a stack of Si₃N₄ on Si(001), by the passivant", "2 H at the N vacancy of amorphous Si₃N₄ in a stack of Si₃N₄ on Si(001), by its depth at interface 1, Si(001) under Si₃N₄"], "model": "The clean cell has 253 atoms and is 11.5 × 11.5 Å in the plane. It repeats 19 Å of Si and 10 Å of amorphous Si₃N₄, with no vacuum. In the plane the Si has r²SCAN's lattice constant (a = 5.444 Å). The film is one small network of about 2.9 g/cm³, which stands in for the glass. 12% of its atoms are H, which its band edges and permittivity leave out. The channel's atoms with one, two and three bonds to N number 1, 6 and 2 at interface 1, and 2, 5 and 3 at interface 2. The cell has one twofold N atom and one fourfold N atom. The cell is one of 48 networks that were annealed by switching bonds under a model of springs, with 18 H atoms on chosen sorts of site. The learned potential PET-MAD relaxed the lowest, and r²SCAN chose among eight for a low energy, a clean gap, a small field in the channel and a usual density. The cell was aged until 47 anneals and pushes with PET-MAD proposed nothing that r²SCAN put 0.01 eV lower. r²SCAN then relaxed its atoms and its period. A real interface has many local structures, and this is only one.", "method": "Plane-wave PAW DFT in our DFT code, with waves that fade out about a cutoff of 510 eV and end at 561, the one k-point (¼, ¼, ¼) and 0.01 eV of Gaussian smearing. The meta-GGA r²SCAN and the screened hybrid HSE06 each relaxed all the atoms, at a fixed lattice. The learned potential PET-MAD, which knows no charge, relaxed 72 starts of the bare defect and 60 with the passivant, and proposed their forms. Rough neutral single points, and then the relaxed states' orbitals, suggested which charges could be stable with the Fermi level between about -1.4 and 2.7 eV on HSE06's scale below. No charge past ±4 was tried, nor past ±2 in a cell that differs from the clean one only by an O atom or an added H. r²SCAN relaxed the likeliest forms, and any that were built by rule, with the charge +3, +1, 0 or −1 when bare and +3, +2, +1, 0 or −1 with the passivant. In each charge that the bare defect or the passivated one held, it also relaxed any new form among the lowest two that another learned potential found from those forms and 32 or more distortions. For the bare and the passivated defect that search had two rounds, whose starts and forms are counted together, repeats included. The second had more and other distortions, and handed up to twice as many forms to r²SCAN. HSE06 relaxed the lowest of them, and further starts. Each charge's lowest state was then solved again with a free spin and a search for lower electronic states. A charge counts only if it stays at the defect, and its periodic images are removed by this study's own solution of Komsa and Pasquarello's model for layered dielectrics. The single points are only of the charges that HSE06 holds. So small a cell can't show a shallow level. A layer's band edges are calculated apart, in the same functional on a k-mesh, and lined up by the potential at its inner atoms. They are the bulk material's, and lack a thin layer's confinement, though a monolayer's are those of the lone sheet. A crystal's have r²SCAN's shift from spin–orbit coupling, which nothing else has, and a glass's lie in the tails of its bands. No energy has vibrations or temperature.", "known_errors": "Against 10 measured activation energies of H₂'s reaction with dangling bonds and of the H's loss, with zero-point terms, HSE06 was 0.35 eV off on average (16% of their size). That missed our marks, but beat predicting no change between like cases. The others' mean misses were: HISS 0.36 eV (17%), r²SCAN 0.39 eV (18%). At the Si and Ge of a channel, its barriers counted from H₂ in the gas were on average 0.33 eV too low (21%), and its energies to free an H atom 0.48 eV too high (18%). Some of the measured barriers count from H₂ dissolved in the oxide, which could move that first error by 0.1 eV (6%) either way. Those are all in Si, SiGe, SiC or SiO₂, and no other material's, passivant's or step's energy was checked. r²SCAN's anharmonic X–H stretches were on average 2.6% from 12 measured ones, some of them on free surfaces. That failed our check, as it did no better between like cases than predicting no change. Against 10 measured levels of dangling bonds at Si and SiC under SiO₂, HSE06 was 0.58 eV off on average (28% of the gap). That failed our check, as it did no better between like cases than predicting no change. On Si its +1/0 levels were on average 0.31 eV too low (28%), and its 0/−1 levels 0.13 eV too high (12%). On SiC those of a C adatom over a second-layer C, which may not be the measured centre, were 2.01 eV too high (62%). Against 46 measured levels of main-group defects in bulk crystals, placed in the middle of such stacks' channels, HSE06 gave a value for 43, and was 0.13 eV off on average (7% of the gap). That missed our marks, but beat predicting no change between like cases. Against 24 measured levels of transition metals placed likewise, HSE06 was 0.18 eV off on average (13% of the gap). That passed our check. Against 9 measured levels in insulators, which are less surely assigned, HSE06 gave a value for 7, and was 0.54 eV off on average (8% of the insulator's calculated gap), mostly too low. That missed our marks, but beat predicting no change between like cases. Against 36 measured valence offsets at insulators, HSE06 was 0.73 eV off on average (36% of their size), mostly too low. That missed our marks, but beat predicting no change between like cases. HSE06's isotropic hyperfine couplings were a median of 22% from 9 measured ones. That missed our marks, but beat predicting no change between like cases. This stack's HSE06 barrier for holes from Si into amorphous Si₃N₄, as a mean over its interfaces, is 0.43 eV (23%) under the median of 5 laboratories' measurements. This stack's HSE06 barrier for electrons from the valence edge of Si into amorphous Si₃N₄, as a mean over its interfaces, is 0.20 eV (6%) under one laboratory's measurement. At the nitride's K centre (a dangling bond on Si with three N behind it), HSE06 had the neutral's spin on that Si, as measured, at 6 of 6 sites, and the measured negative U at 2 of 6 sites (with no value at 1). The mean of its two levels was 1.22 eV too low (27% of the gap). This is no independent check. A 4×4 k-mesh moved r²SCAN's formation energies of seven defects by up to 0.03 eV (about 1%) in a stack on Si that is 12 Å wide, and a Si vacancy's by 0.18 eV (about 5%) in one of 11 Å. The search for forms had one round unless the method says two, and it can miss a lower one, above all in a glass. After one round, a harder search put some charge over 0.1 eV lower in r²SCAN in 18 of 70 random defects, by 0.55 eV on average (19% of those formation energies) and up to 1.3. After two, a third round did so in 8 of 50 others, by 0.47 eV on average (23% of those formation energies) and up to 1.0. A state with fewer than two unpaired electrons had our DFT code's light search for lower electronic states, and its standard one lowered none of 180 such states. In 139 defects, VASP's r²SCAN levels on the same structures differed by 0.02 eV on average (0.8% of the first layer's HSE06 gap). In 73 cases drawn at random, a wider search from another seed found a passivated form over 0.1 eV lower in r²SCAN for 21, by up to 3.44 eV (74% of its binding energy). In 69 cases, VASP's r²SCAN binding energy on the same structures differed by 0.03 eV on average (0.5%).", "notes": ["In HSE06's charge +3 the passivant has left the vacancy's neighbours, and bonds only to N215 and N224. That charge's energies and levels are those of the open vacancy with the passivant beside it.", "In HSE06's charge +1 the passivant has left the vacancy's neighbours, and bonds only to N242 and N224. That charge's energies and levels are those of the open vacancy with the passivant beside it.", "The lone interstitial: In HSE06's charge +1 it brings the new bonds N139–Si178 and N215–H254.", "Bare: The defect may have further levels in its own layer's wider gap, since a charge whose orbital lies in the bands of Si can't be kept on it here.", "With the passivant: In charge +1 the atoms ended in different forms in HSE06 and r²SCAN, so part of their difference is one of structure.", "With the passivant: In HSE06's charge +3 and −1 one of the stack's own H atoms has left its bond (N137–H138 and N141–H142), which makes another defect. Its energy and levels include that reaction.", "With the passivant: The defect may have further levels in its own layer's wider gap, since a charge whose orbital lies in the bands of Si can't be kept on it here.", "With the passivant: A level within about 1 eV of an edge of amorphous Si₃N₄ may be that of a carrier which the glass traps by itself, beside the defect.", "With the passivant: At a level outside the gap of Si, one of the two charges would in time give its carrier to those bands. It stays at the defect here, since this thin cell's gap is wider or its own atoms hold it."], "conventions": "Edges, levels and orbitals count from each functional's own valence edge of Si, where that layer comes nearest to the bare defect, though a lone interstitial inside that layer counts from the edge at its own place. A built-in field makes that edge vary with depth, which moves any energy that changes the charge. A binding energy is what it takes to remove the passivant, and a reaction energy is negative where passivation gives energy off. An energy at an edge or at mid-gap has the Fermi level there in Si, and each defect in its lowest held charge. Atoms keep their numbers in the clean stack, added ones follow those, and z runs across the layers. Each near atom is at its periodic image nearest the defect, so a bond may cross the cell's edge. An IAO charge is an atom's charge in our DFT code's intrinsic atomic orbitals.", "band_edges_eV": {"HSE06": {"Si": {"valence": 0.0, "conduction": 1.13}, "amorphous Si₃N₄": {"valence": -1.43, "conduction": 3.02}}, "HISS": {"Si": {"valence": 0.0, "conduction": 1.41}, "amorphous Si₃N₄": {"valence": -1.7, "conduction": 3.57}}, "TASK": {"Si": {"valence": 0.0, "conduction": 1.0}, "amorphous Si₃N₄": {"valence": -1.33, "conduction": 3.18}}, "r²SCAN": {"Si": {"valence": 0.0, "conduction": 0.76}, "amorphous Si₃N₄": {"valence": -1.09, "conduction": 2.47}}, "G₀W₀ from HSE06, in the bulk crystal, on HSE06's scale, with no like correction to the defect's levels": {"known_error": "G₀W₀'s edges aren't shown to be better than the hybrids'. It has no vertex terms or vibrations, its gap of Si is 1.41 eV, or 26% over the 1.12 measured at room temperature, and a start from r²SCAN made seven crystals' gaps 6 to 15% narrower.", "Si": {"valence": -0.55, "conduction": 0.86}}}, "binding_energy_eV": {"against 2 free H atoms": {"with both in charge +1": {"HSE06": 5.23, "HISS": 5.33, "r²SCAN": 5.38}, "with both in charge 0": {"HSE06": 4.06, "HISS": 4.25, "r²SCAN": 4.22}, "with both in charge −1": {"HSE06": 4.93, "HISS": 5.17, "r²SCAN": 5.21}, "at the valence edge": {"HSE06": 5.23, "HISS": 5.33, "r²SCAN": 5.38}, "at mid-gap": {"HSE06": 5.23, "HISS": 5.33, "r²SCAN": 5.16}, "at the conduction edge": {"HSE06": 4.93, "HISS": 5.17, "r²SCAN": 5.21}}, "against 2 separate atoms of interstitial H, as found at one place 4.3 Å into the amorphous Si₃N₄": {"at the valence edge, where HSE06 gives that the charge +1": {"HSE06": -0.54, "r²SCAN": 0.17}, "at mid-gap, where HSE06 gives that the charge +1": {"HSE06": 0.59, "r²SCAN": 0.71}, "at the conduction edge, where HSE06 gives that the charge +1": {"HSE06": 1.4, "r²SCAN": 1.52}}}, "reaction_energy_at_mid-gap_eV": {"exchanging atoms with H₂ molecules": {"HSE06": -0.7, "HISS": -0.8, "r²SCAN": -0.49}}, "effect on the gap of Si": {"bare, it has a deep level in the gap; with the passivant, it has a deep level in the gap, but in charge +1 the passivant has left the vacancy": ["HSE06", "HISS", "TASK", "r²SCAN"]}, "lowest_held_charges_as_the_Fermi_level_rises_through_that_gap": {"bare": {"HSE06": ["+1", "0", "−1"], "HISS": ["+1", "0", "−1"], "TASK": ["+1", "0", "−1"], "r²SCAN": ["+1", "0", "−1"]}, "passivated": {"HSE06": ["+1", "−1"], "HISS": ["+1", "−1"], "TASK": ["+1", "−1"], "r²SCAN": ["+1", "−1"]}}, "charge_transition_levels_eV": {"bare": {"+1/0": {"HSE06": 0.6, "HISS": 0.79, "TASK": 0.27, "r²SCAN": 0.16}, "0/−1": {"HSE06": 0.75, "HISS": 0.99, "TASK": 0.53, "r²SCAN": 0.51}}, "passivated": {"+3/+1": {"HSE06": -0.44, "HISS": -0.32, "TASK": -0.84, "r²SCAN": -0.75}, "+1/0, which are never the lowest together in HSE06": {"HSE06": 1.77, "HISS": 1.87, "TASK": 1.3, "r²SCAN": 1.32}, "+1/−1": {"HSE06": 0.83, "HISS": 0.97, "TASK": 0.33, "r²SCAN": 0.42}, "0/−1, which are never the lowest together in HSE06": {"HSE06": -0.12, "HISS": 0.07, "TASK": -0.63, "r²SCAN": -0.48}}}, "agreement_of_the_functionals": {"spread_of_the_binding_energy_at_mid-gap": "0.17 eV, or 3% of HSE06's binding energy", "all_give_the_reaction_with_the_elements_one_sign": true}, "bare_at_mid-gap_in_HSE06": [{"charge": "+1", "net_spin_moment_mu_B": 0, "atoms": [{"atom": "Si171", "bonds_angstrom": {"N141": 1.767, "N229": 1.791, "N235": 1.827, "Si192": 2.491}, "bond_angles_degrees": [89.5, 100.1, 110.4, 112.2, 117.9, 121.0], "iao_charge": 1.09, "iao_charge_in_the_clean_stack": 1.48}, {"atom": "Si177", "bonds_angstrom": {"N230": 1.662, "N240": 1.666, "N197": 1.673, "N137": 1.927}, "bond_angles_degrees": [89.5, 99.9, 104.9, 109.7, 111.4, 132.5], "iao_charge": 1.5, "iao_charge_in_the_clean_stack": 1.5}, {"atom": "Si192", "bonds_angstrom": {"N224": 1.759, "N200": 1.788, "N242": 1.798, "Si171": 2.491}, "bond_angles_degrees": [88.4, 96.2, 102.6, 111.8, 120.3, 125.1], "iao_charge": 1.08, "iao_charge_in_the_clean_stack": 1.47}], "distances_across_the_defect_angstrom": {"Si171–Si192": 2.49, "Si177–Si192": 3.73, "Si171–Si177": 4.36}, "new_bonds_angstrom": {"N137–Si177": 1.93, "Si171–Si192": 2.49}, "largest_move_of_a_host_atom_angstrom": {"within 5 Å": 1.09, "beyond": 0.18}, "included_correction_for_periodic_images_eV": 0.1}], "passivated_in_HSE06": [{"charge": "+3", "net_spin_moment_mu_B": 0, "atoms": [{"atom": "H254", "bonds_angstrom": {"N215": 1.023}, "iao_charge": 0.32}, {"atom": "H255", "bonds_angstrom": {"N224": 1.024}, "iao_charge": 0.33}, {"atom": "Si171", "bonds_angstrom": {"N141": 1.76, "N229": 1.776, "N235": 1.802, "Si192": 2.497}, "bond_angles_degrees": [87.4, 102.5, 111.1, 111.9, 118.3, 119.8], "iao_charge": 1.15, "iao_charge_in_the_clean_stack": 1.48}, {"atom": "Si177", "bonds_angstrom": {"N240": 1.682, "N230": 1.683, "N197": 1.691, "N137": 1.8}, "bond_angles_degrees": [92.0, 103.8, 104.4, 109.1, 113.2, 128.1], "iao_charge": 1.49, "iao_charge_in_the_clean_stack": 1.5}, {"atom": "Si192", "bonds_angstrom": {"N200": 1.764, "N242": 1.783, "N224": 1.908, "Si171": 2.497}, "bond_angles_degrees": [85.2, 97.5, 104.5, 115.8, 117.6, 123.6], "iao_charge": 1.03, "iao_charge_in_the_clean_stack": 1.47}, {"atom": "N137", "bonds_angstrom": {"Si156": 1.703, "Si180": 1.725, "Si177": 1.8}, "bond_angles_degrees": [82.7, 114.8, 145.1], "iao_charge": -1.12, "iao_charge_in_the_clean_stack": -1.03}, {"atom": "H138", "bonds_angstrom": {"N210": 1.041}, "iao_charge": 0.32, "iao_charge_in_the_clean_stack": 0.31}], "distances_across_the_defect_angstrom": {"Si171–Si192": 2.5, "Si177–Si192": 3.84, "Si171–Si177": 4.49}, "new_bonds_angstrom": {"N137–Si177": 1.8, "H138–N210": 1.04, "Si171–Si192": 2.5, "N215–H254": 1.02, "N224–H255": 1.02}, "broken_bonds_angstrom": {"N137–H138": 1.77}, "largest_move_of_a_host_atom_angstrom": {"within 5 Å": 1.19, "beyond": 0.76}, "included_correction_for_periodic_images_eV": 0.85}, {"charge": "+1", "net_spin_moment_mu_B": 0, "atoms": [{"atom": "H254", "bonds_angstrom": {"N242": 1.024}, "iao_charge": 0.31}, {"atom": "H255", "bonds_angstrom": {"N224": 1.025}, "iao_charge": 0.32}, {"atom": "Si171", "bonds_angstrom": {"N141": 1.729, "N229": 1.796, "N235": 1.822, "Si192": 2.355}, "bond_angles_degrees": [100.4, 107.9, 108.6, 109.0, 113.1, 116.5], "iao_charge": 1.15, "iao_charge_in_the_clean_stack": 1.48}, {"atom": "Si177", "bonds_angstrom": {"N197": 1.691, "N230": 1.708, "N240": 1.733, "Si192": 2.295}, "bond_angles_degrees": [96.1, 98.5, 98.8, 111.7, 118.4, 130.8], "iao_charge": 1.16, "iao_charge_in_the_clean_stack": 1.5}, {"atom": "Si192", "bonds_angstrom": {"N200": 1.769, "N224": 1.957, "Si177": 2.295, "Si171": 2.355}, "bond_angles_degrees": [101.5, 101.9, 102.2, 110.9, 117.1, 119.6], "iao_charge": 0.61, "iao_charge_in_the_clean_stack": 1.47}, {"atom": "N242", "bonds_angstrom": {"H254": 1.024, "Si191": 1.722, "Si190": 1.774}, "bond_angles_degrees": [101.1, 106.1, 152.7], "iao_charge": -1.03, "iao_charge_in_the_clean_stack": -1.1}], "distances_across_the_defect_angstrom": {"Si177–Si192": 2.29, "Si171–Si192": 2.36, "Si171–Si177": 3.62}, "new_bonds_angstrom": {"Si171–Si192": 2.36, "Si177–Si192": 2.29, "N224–H255": 1.03, "N242–H254": 1.02}, "broken_bonds_angstrom": {"Si192–N242": 2.95}, "largest_move_of_a_host_atom_angstrom": {"within 5 Å": 0.84, "beyond": 0.13}, "localised_orbitals": [{"eV": -1.72, "spin": "both", "filling": 1.0, "share_on_the_near_atoms": 0.43, "largest_shares": {"Si192": 0.15, "N230": 0.1, "Si177": 0.09, "Si171": 0.06}}], "included_correction_for_periodic_images_eV": 0.11, "near_atoms_angstrom": {"Si192": [1.13, 0.28, 0.1], "Si171": [-0.11, -1.7, -0.18], "Si177": [-0.51, 1.81, 0.59], "N229": [-1.26, -1.44, -1.53], "H255": [1.08, 0.59, -2.27], "N224": [1.79, 0.95, -1.62], "N200": [2.21, 0.45, 1.5], "N235": [-0.83, -2.18, 1.42], "N240": [-2.2, 1.6, 0.9], "N197": [0.01, 2.13, 2.17], "N230": [-0.03, 3.04, -0.49], "N141": [1.16, -2.81, -0.57], "Si186": [-2.19, -0.11, -2.26], "N239": [-2.53, 1.44, -1.66], "Si170": [1.39, 1.34, 2.81], "N242": [3.46, -1.2, -0.93], "Si190": [2.81, -2.61, -0.09], "Si168": [-3.34, 1.99, -0.27], "H142": [1.04, -3.58, -1.21], "Si191": [3.35, 0.09, -2.07], "N253": [3.08, -2.27, 1.62], "H254": [4.36, -1.0, -0.5]}}, {"charge": "0", "net_spin_moment_mu_B": 1, "atoms": [{"atom": "H254", "bonds_angstrom": {"Si171": 1.547, "Si192": 1.655}, "bond_angles_degrees": [151.4], "iao_charge": -0.18}, {"atom": "H255", "bonds_angstrom": {"Si177": 1.464}, "iao_charge": -0.19}, {"atom": "Si171", "bonds_angstrom": {"H254": 1.547, "N141": 1.737, "N229": 1.773, "N235": 1.778}, "bond_angles_degrees": [95.0, 104.2, 106.0, 108.9, 113.5, 124.8], "iao_charge": 1.28, "iao_charge_in_the_clean_stack": 1.48}, {"atom": "Si177", "bonds_angstrom": {"H255": 1.464, "N197": 1.706, "N230": 1.71, "N240": 1.747}, "bond_angles_degrees": [95.4, 96.7, 106.4, 112.7, 121.6, 124.0], "iao_charge": 1.24, "iao_charge_in_the_clean_stack": 1.5}, {"atom": "Si192", "bonds_angstrom": {"H254": 1.655, "N224": 1.754, "N200": 1.758, "N242": 1.8}, "bond_angles_degrees": [88.0, 98.8, 98.9, 103.9, 117.3, 139.9], "iao_charge": 1.14, "iao_charge_in_the_clean_stack": 1.47}], "distances_across_the_defect_angstrom": {"Si177–Si192": 2.95, "Si171–Si192": 3.1, "Si171–Si177": 3.64}, "new_bonds_angstrom": {"Si171–H254": 1.55, "Si177–H255": 1.46, "Si192–H254": 1.65}, "largest_move_of_a_host_atom_angstrom": {"within 5 Å": 0.45, "beyond": 0.11}, "hirshfeld_spins": {"Si192": 0.29, "Si171": 0.15, "Si177": 0.09, "N200": 0.06}, "hyperfine_couplings_MHz": [{"atom": "Si192", "isotope": "Si-29", "isotropic": -698.6, "principal_values": [-770.5, -664.4, -660.9]}, {"atom": "Si171", "isotope": "Si-29", "isotropic": -323.5, "principal_values": [-368.7, -301.4, -300.2]}, {"atom": "H254", "isotope": "H-1", "isotropic": -57.8, "principal_values": [-85.5, -80.8, -7.1]}, {"atom": "N200", "isotope": "N-14", "isotropic": 31.9, "principal_values": [28.5, 29.0, 38.1]}], "localised_orbitals": [{"eV": 0.62, "spin": "up", "filling": 1.0, "share_on_the_near_atoms": 0.87, "largest_shares": {"Si192": 0.23, "H254": 0.13, "Si171": 0.08, "H255": 0.08}}], "included_correction_for_periodic_images_eV": 0.0}, {"charge": "−1", "net_spin_moment_mu_B": 0, "atoms": [{"atom": "H254", "bonds_angstrom": {"Si177": 1.466}, "iao_charge": -0.18}, {"atom": "H255", "bonds_angstrom": {"Si171": 1.503}, "iao_charge": -0.22}, {"atom": "Si171", "bonds_angstrom": {"H255": 1.503, "H142": 1.628, "N235": 1.795, "N229": 1.803, "N141": 1.854}, "iao_charge": 1.21, "iao_charge_in_the_clean_stack": 1.48}, {"atom": "Si177", "bonds_angstrom": {"H254": 1.466, "N197": 1.707, "N230": 1.712, "N240": 1.724}, "bond_angles_degrees": [96.0, 96.5, 107.0, 110.4, 118.3, 127.7], "iao_charge": 1.33, "iao_charge_in_the_clean_stack": 1.5}, {"atom": "Si192", "bonds_angstrom": {"H142": 1.487, "N224": 1.713, "N200": 1.74, "N242": 1.764}, "bond_angles_degrees": [92.0, 94.0, 104.0, 108.1, 116.2, 133.5], "iao_charge": 1.36, "iao_charge_in_the_clean_stack": 1.47}, {"atom": "N141", "bonds_angstrom": {"Si182": 1.736, "Si190": 1.774, "Si171": 1.854}, "bond_angles_degrees": [105.9, 123.6, 128.8], "iao_charge": -1.09, "iao_charge_in_the_clean_stack": -1.03}, {"atom": "H142", "bonds_angstrom": {"Si192": 1.487, "Si171": 1.628}, "bond_angles_degrees": [173.0], "iao_charge": -0.23, "iao_charge_in_the_clean_stack": 0.31}, {"atom": "Si182", "bonds_angstrom": {"N204": 1.671, "N231": 1.707, "N228": 1.717, "N141": 1.736}, "bond_angles_degrees": [103.6, 104.6, 107.9, 108.1, 110.1, 121.0], "iao_charge": 1.49, "iao_charge_in_the_clean_stack": 1.48}], "distances_across_the_defect_angstrom": {"Si171–Si192": 3.11, "Si177–Si192": 3.14, "Si171–Si177": 3.66}, "new_bonds_angstrom": {"N141–Si182": 1.74, "H142–Si171": 1.63, "H142–Si192": 1.49, "Si171–H255": 1.5, "Si174–N218": 1.85, "Si177–H254": 1.47}, "broken_bonds_angstrom": {"N141–H142": 2.27, "Si182–N218": 3.6}, "largest_move_of_a_host_atom_angstrom": {"within 5 Å": 2.53, "beyond": 0.63}, "included_correction_for_periodic_images_eV": 0.07}], "hydrogen's_vibrations_in_r²SCAN": {"charge": "+1", "stretches_with_only_that_bond's_atoms_moving_per_cm": [{"bond": "N224–H255", "length_angstrom": 1.028, "with_H": {"harmonic": 3336, "anharmonic_fundamental": 3175}, "with_D": {"harmonic": 2438, "anharmonic_fundamental": 2352}}], "harmonic_modes_of_its_H_with_all_other_atoms_held_per_cm": [529, 967, 1088, 1254, 3229, 3254], "their_zero_point_energy_eV": {"H": 0.64, "D": 0.453}}, "higher_forms_with_the_passivant": {"charge +3": {"r²SCAN": [{"eV_higher": 0.35, "net_spin_moment_mu_B": 0, "new_bonds_angstrom": {"N137–Si177": 1.8, "H138–N210": 1.04, "Si171–Si192": 2.5, "N200–H254": 1.04, "N224–H255": 1.03}, "broken_bonds_angstrom": {"N137–H138": 1.81}}, {"eV_higher": 0.67, "net_spin_moment_mu_B": 0, "new_bonds_angstrom": {"N137–Si177": 1.92, "Si171–Si192": 2.49, "N224–H254": 1.02, "N229–H255": 1.03}}, {"eV_higher": 1.14, "net_spin_moment_mu_B": 0, "new_bonds_angstrom": {"N137–Si177": 1.81, "H138–N210": 1.04, "Si171–Si192": 2.47, "N229–H254": 1.03, "N235–H255": 1.04}, "broken_bonds_angstrom": {"N137–H138": 1.84}}, {"eV_higher": 1.61, "net_spin_moment_mu_B": 0, "new_bonds_angstrom": {"N137–Si177": 1.91, "Si171–Si192": 2.46, "N197–H255": 1.03, "N235–H254": 1.03}}]}, "charge +1": {"r²SCAN": [{"eV_higher": 0.27, "net_spin_moment_mu_B": 0, "new_bonds_angstrom": {"Si171–Si192": 2.41, "Si177–H255": 1.46, "N200–H254": 1.04}}, {"eV_higher": 0.32, "net_spin_moment_mu_B": 0, "new_bonds_angstrom": {"Si171–H254": 1.6, "Si177–H255": 1.45, "Si192–H254": 1.58}}, {"eV_higher": 0.63, "net_spin_moment_mu_B": 0, "new_bonds_angstrom": {"Si171–Si192": 2.4, "Si177–H255": 1.46, "N229–H254": 1.03}}, {"eV_higher": 0.71, "net_spin_moment_mu_B": 0, "new_bonds_angstrom": {"Si171–Si192": 2.36, "Si177–Si192": 2.42, "N200–H255": 1.04, "N224–H254": 1.03}}, {"eV_higher": 0.75, "net_spin_moment_mu_B": 0, "new_bonds_angstrom": {"Si171–H254": 1.46, "Si177–H255": 1.67, "Si192–H255": 1.59}}, {"eV_higher": 0.81, "net_spin_moment_mu_B": 0, "new_bonds_angstrom": {"N137–Si177": 1.94, "Si171–H255": 1.47, "Si192–H254": 1.45}}, {"eV_higher": 0.9, "net_spin_moment_mu_B": 0, "new_bonds_angstrom": {"Si171–Si192": 2.37, "Si177–Si192": 2.43, "N224–H255": 1.02, "N229–H254": 1.03}, "broken_bonds_angstrom": {"Si171–N229": 2.25, "Si192–N224": 2.27}}, {"eV_higher": 1.1, "net_spin_moment_mu_B": 0, "new_bonds_angstrom": {"Si171–Si192": 2.4, "Si177–Si192": 2.43, "N200–H254": 1.04, "N229–H255": 1.03}}, {"eV_higher": 1.26, "net_spin_moment_mu_B": 0, "new_bonds_angstrom": {"Si171–H254": 1.83, "Si177–H254": 1.7, "Si192–H255": 1.49, "Si193–H255": 1.59}}, {"eV_higher": 1.73, "net_spin_moment_mu_B": 0, "new_bonds_angstrom": {"Si171–Si192": 2.38, "Si177–Si192": 2.44, "N229–H254": 1.03, "N235–H255": 1.04}}]}, "charge 0": {"r²SCAN": [{"eV_higher": 0.63, "net_spin_moment_mu_B": 1, "new_bonds_angstrom": {"Si171–H254": 1.52, "Si192–H255": 1.52, "Si193–H255": 1.6}}]}, "charge −1": {"HSE06": [{"eV_higher": 0.05, "net_spin_moment_mu_B": 0, "new_bonds_angstrom": {"N141–Si182": 1.74, "H142–Si177": 1.66, "H142–Si192": 1.45, "Si171–H255": 1.47, "Si174–N218": 1.86, "Si177–H254": 1.51, "Si192–H255": 1.77}, "broken_bonds_angstrom": {"N141–H142": 4.02, "Si182–N218": 3.55}}], "r²SCAN": [{"eV_higher": 0.07, "net_spin_moment_mu_B": 0, "new_bonds_angstrom": {"N141–Si182": 1.74, "H142–Si177": 1.63, "H142–Si192": 1.46, "Si171–H255": 1.48, "Si174–N218": 1.86, "Si177–H254": 1.52, "Si192–H255": 1.72}, "broken_bonds_angstrom": {"N141–H142": 4.02, "Si182–N218": 3.54}}, {"eV_higher": 0.38, "net_spin_moment_mu_B": 0, "new_bonds_angstrom": {"N141–Si182": 1.72, "H142–Si177": 1.46, "Si171–Si192": 2.39, "H254–H255": 0.74}, "broken_bonds_angstrom": {"N141–H142": 3.91, "Si182–N218": 3.0}}, {"eV_higher": 0.43, "net_spin_moment_mu_B": 0, "new_bonds_angstrom": {"N141–Si182": 1.74, "H142–Si171": 1.48, "H142–Si192": 1.69, "Si177–H254": 1.6, "Si177–H255": 1.52, "Si192–H254": 1.45}, "broken_bonds_angstrom": {"N141–H142": 2.39, "Si182–N218": 3.02}}, {"eV_higher": 0.75, "net_spin_moment_mu_B": 0, "new_bonds_angstrom": {"N141–Si182": 1.79, "Si171–H254": 1.5, "Si171–H255": 1.5, "Si177–Si192": 2.44, "Si192–H254": 1.63}, "broken_bonds_angstrom": {"Si182–N218": 2.91}}, {"eV_higher": 1.24, "net_spin_moment_mu_B": 0, "new_bonds_angstrom": {"Si171–H254": 1.57, "Si171–H255": 1.55, "Si177–Si192": 2.45, "Si192–H254": 1.58}}]}}, "charges_tried_and_not_held_with_the_passivant": {"r²SCAN": {"+2": "a hole lay in the stack's own filled states, wholly or in part"}}, "run_times": ["r²SCAN relaxation in our DFT code, 46 runs (252 to 254 atoms): 48 to 450 s each on 16 vCPUs (AMD EPYC, AMD EPYC 9755, Intel Xeon).", "search of the defect's forms with the learned potential PET-MAD, 6 runs (252 to 254 atoms): 232 to 598 s each on 16 vCPUs (AMD EPYC, Intel Xeon).", "r²SCAN single point with a search for lower states in our DFT code, 7 runs (252 to 254 atoms): 81 to 457 s each on 16 vCPUs (AMD EPYC, Intel Xeon).", "r²SCAN rough single points on the proposed forms in our DFT code, 17 runs (252 to 254 atoms): 28 to 171 s each on 16 vCPUs (AMD EPYC, AMD EPYC 9755, Intel Xeon, Intel Xeon 6975P-C, Intel Xeon Platinum 8488C).", "relaxations with a learned potential, and not DFT, 19 runs (252 to 254 atoms): 4 to 18 s each on one shared H100.", "HSE06 relaxation in our DFT code, 6 runs (253 to 254 atoms): 264 to 1,405 s each on 16 vCPUs (AMD EPYC, Intel Xeon).", "HSE06 single point with a search for lower states in our DFT code, 4 runs (253 to 254 atoms): 389 to 1,078 s each on 32 vCPUs (AMD EPYC, Intel Xeon).", "HSE06 relaxation in our DFT code, 3 runs (252 atoms): 17 to 21 s each on one H200.", "HSE06 relaxation in our DFT code, 7 runs (252 to 254 atoms): 16 to 30 s each on one H100.", "HSE06 single point with a search for lower states in our DFT code, 3 runs (252 atoms): 28 to 36 s each on one H200.", "HISS single point with a search for lower states in our DFT code, 2 runs (252 atoms): 45 to 53 s each on one H200.", "HISS single point with a search for lower states in our DFT code (253 atoms): 376 s on 32 vCPUs (AMD EPYC).", "HISS single point with a search for lower states in our DFT code, 5 runs (252 to 254 atoms): 46 to 57 s each on one H100.", "TASK single point with a search for lower states in our DFT code, 4 runs (252 to 253 atoms): 80 to 331 s each on 16 vCPUs (AMD EPYC).", "r²SCAN relaxation in our DFT code, 43 runs (253 to 254 atoms): 10 to 29 s each on one H100.", "r²SCAN single point with a search for lower states in our DFT code, 5 runs (254 atoms): 10 to 15 s each on one H100.", "HSE06 single point with a search for lower states in our DFT code, 4 runs (254 atoms): 29 to 41 s each on one H100.", "TASK single point with a search for lower states in our DFT code, 4 runs (254 atoms): 10 to 14 s each on one H100.", "r²SCAN displacements of hydrogen in our DFT code (254 atoms): 760 s on 16 vCPUs (AMD EPYC 9755)."]}